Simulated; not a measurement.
{"formula": "LiSbF6", "space_group": "R-3", "property": "surface energy and band edges", "of": {"face": "(0 0 0 1)", "termination": "half a plane of Li, with 3 F at 1.17 Å beneath it as cut"}, "method": {"name": "r²SCAN on a slab, with HSE06 for the band edges that are marked so", "program": "dft", "known_error": "In our tests on ten faces, ionisation energies were on average 0.4 eV off in HSE06 and 0.8 in r²SCAN, and up to 1.1 and 1.7 too low (MgO), and seven faces' affinities 0.3 and 0.4 eV off on average, and up to 0.9 and 1.2; the surface energy is untested."}, "notes": ["The band edges are the crystal's own, and leave out the face's states in the gap.", "The cut leaves half of one plane on each side, and a face that ends in a whole plane can have very different values.", "The cut breaks 13.4 Li–F (2.01 Å) bonds per nm², for the two new faces together.", "The slab is bare and stoichiometric. A learned potential (PET-OMat) chose its cut and starting positions, from which r²SCAN relaxed it, with its middle held. A reconstruction may have been missed.", "The values leave out spin–orbit coupling.", "The remaining notes are on the crystal's structure and ground state.", "The gap of a halide in r²SCAN is typically 25 to 35% too narrow, by our tests."], "caution": "Some of these results are doubtful; see the notes after them.", "values": {"surface_energy_J_per_m2": 0.34, "ionisation_energy_eV": 9.88, "electron_affinity_eV": 3.63, "ionisation_energy_hse06_eV": 11.09, "electron_affinity_hse06_eV": 3.33, "gap_at_face_eV": 5.77, "filled_surface_states_above_valence_top_eV": 0.48, "tensile_surface_stress_averaged_over_directions_N_per_m": -0.2, "outer_atoms_move_out_from_slab_middle_A": {"Li": -0.71}}, "structure": {"cell": {"a": 5.09, "c": 13.609}, "sites": [["Li", "3a", 0, 0, 0], ["Sb", "3b", 0, 0, 0.5], ["F", "18f", 0.0113, 0.3856, 0.2471]], "relaxed_in": "r²SCAN", "starting_structure": "a calculated one from the Materials Project", "slab": {"atoms": 80, "thickness_A": 22.7, "surface_cell": {"a": 5.09, "b": 8.82, "gamma": 90.0}}}, "ground_state": {"method": "r²SCAN", "program": "dft", "energy_above_hull_meV_per_atom": 0, "magnetic_order": "none"}, "notes_on_the_results": {"notes": ["The gap is wider than any in our tests, so the band edges may be off by more than in those.", "The remaining notes are on the crystal's structure and ground state.", "Learned potentials relaxed some other structures of this formula and put them higher, and DFT didn't calculate them, so one may still be lower."]}, "run_times": {"this_property": ["The learned potential PET-OMat, first guess at the structure, which DFT may not use (8 atoms): 10 s on 4 vCPUs (AMD EPYC).", "The learned potential PET-OMat, screening and relaxations of candidate slabs, 3 runs (at most 128 atoms): from 84 s (1 face) to 8.1 min (14 faces) on 16 vCPUs, summing to 11 min.", "r²SCAN relaxation in a fixed cell, 6 runs (cell with vacuum): from 8 s (24 atoms, 12 k-points, 5 steps) to 25 s (80 atoms, 8 k-points, 3 steps) on 16 vCPUs (AMD EPYC), summing to 1.8 min.", "r²SCAN single point, 6 runs: from 6 s (8 atoms, 108 k-points) to 22 s (24 atoms, 16 k-points, cell with vacuum) on 4 vCPUs (AMD EPYC), summing to 81 s.", "r²SCAN single point, 6 runs (cell with vacuum): from 8 s (48 atoms, 6 k-points) to 32 s (80 atoms, 12 k-points) on 16 vCPUs (AMD EPYC), summing to 99 s.", "r²SCAN single point with band energies, 3 runs (cell with vacuum): from 26 s (40 atoms, 16 k-points, bands at 38 k-points) to 59 s (80 atoms, 12 k-points, bands at 29 k-points) on 16 vCPUs (AMD EPYC), summing to 2.1 min.", "r²SCAN single point with band energies (8 atoms, 4×4×4 k-mesh, bands at 1 k-point): 6 s on 4 vCPUs (AMD EPYC).", "HSE06 single point with band energies (8 atoms, 4×4×4 k-mesh, bands at 1 k-point): 8 s on 16 vCPUs (AMD EPYC).", "HSE06 single point, 3 runs (cell with vacuum): from 21 s (24 atoms, 9 k-points) to 44 s (32 atoms, 6 k-points) on 16 vCPUs (AMD EPYC), summing to 1.8 min.", "Together these used 5.0 vCPU-hours.", "These runs were for 3 cuts of its faces together."]}}